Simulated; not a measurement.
{"formula": "GeSi", "space_group": "P-6m2", "property": "electronic permittivity and Born charges", "method": {"name": "HSE06 perturbation theory, with the ions held, on the structure from r²SCAN", "program": "dft", "known_error": "In our tests of HSE06 on 19 crystals without moments, the electronic permittivity was typically 2% from the measured one, and at worst 35% too low."}, "notes": ["The indices and the reflectance, at normal incidence, hold well below the gap and above the vibrations, and the polarisability is by Clausius and Mossotti's relation. A single permittivity is a mean over directions, and the single index and the reflectance follow from the mean electronic permittivity. The principal indices are listed lowest first, and the birefringence is their spread.", "Tensors have x along a and y in the plane of a and b, and a Born tensor is that of the atom at its site's listed position, with a row for each direction of the field.", "The structure's stability wasn't tested in HSE06."], "caution": "Some of these results are doubtful; see the notes after them.", "values": {"electronic_permittivity": 12.2, "refractive_index": 3.49, "principal_refractive_indices": [3.435, 3.435, 3.598], "birefringence": 0.163, "reflectance_below_the_gap": 0.308, "electronic_polarisability_Å3_per_formula_unit": 8.03, "electronic_permittivity_tensor": [[11.8, 0, 0], [0, 11.8, 0], [0, 0, 12.9]], "born_charges_e": [{"site": "Ge", "mean": 0.03, "tensor": [[-0.01, 0, 0], [0, -0.01, 0], [0, 0, 0.12]]}, {"site": "Si", "mean": -0.03, "tensor": [[0.01, 0, 0], [0, 0.01, 0], [0, 0, -0.12]]}]}, "structure": {"cell": {"a": 3.907, "c": 6.454}, "sites": [["Ge", "2g", 0, 0, 0.191], ["Si", "2h", "1/3", "2/3", 0.3166]], "relaxed_in": "r²SCAN", "starting_structure": "a calculated one from the Alexandria database"}, "ground_state": {"method": "r²SCAN", "program": "dft", "energy_above_hull_meV_per_atom": 24, "magnetic_order": "none"}, "notes_on_the_results": {"notes": ["Where the gap without exact exchange is narrow or closed, as it is here, HSE06's electronic permittivity can be far off.", "The remaining notes are on the crystal's structure and ground state.", "Another structure of this formula, one from the Materials Project in space group P2_1, lies 16 meV per atom below the crystal.", "At its size, the gap in r²SCAN is typically 20 to 40% too narrow, by our tests, and can be under half the real one."]}, "run_times": {"this_property": ["HSE06 single point (4 atoms, 144 k-points): 9 s on 16 vCPUs (Intel Xeon).", "HSE06 DFPT permittivity and Born charges with their ground state (4 atoms, 144 k-points, 1,568-point k-mesh for the field's response in a reduced basis, 18-point k-mesh for the exact exchange in that response): 3.8 min on 16 vCPUs (Intel Xeon).", "Together these used 63 vCPU-minutes."]}}